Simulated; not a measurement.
{"formula": "KCuF3", "space_group": "I4/mcm", "property": "the optical frequencies, with the atoms that move in each", "method": {"name": "lattice dynamics at Γ, starting from the crystal as relaxed in BEEF-vdW", "program": "VASP 6.6.1", "run_in": "BEEF-vdW", "as_run": ["VASP calculated the vibrations at Γ from displacements in BEEF-vdW, for the relaxed crystal, in its magnetic order."], "in_general": "The harmonic frequencies at the zone centre of the primitive cell are calculated in the ground state's own method and magnetic order, for a metal or an insulator. They leave out the longitudinal shift, anharmonicity and the rest of the zone, so they can't show that a crystal is stable. Against 15 or more crystals' measurements, r²SCAN's and HSE06's highest frequency was typically 2 or 3% off, more if soft. Our DFT code gives the force constants, or VASP the forces on displaced atoms, from which our own scripts take them. The scripts impose the crystal's symmetry and the acoustic sum rule, and find the modes."}, "notes": ["VASP calculated the vibrations at Γ from displacements in BEEF-vdW, for the relaxed crystal, in its magnetic order."], "structure": {"cell": {"a": 6.103, "c": 7.997}, "sites": [["K", "4a", 0, 0, 0.25], ["Cu", "4d", 0, 0.5, 0], ["F", "4b", 0, 0.5, 0.25], ["F", "8h", 0.222, 0.722, 0]], "relaxed_in": "BEEF-vdW", "starting_structure": "a measured one from the Crystallography Open Database"}, "values": {"lowest_optical_vibration_at_Γ_in_cm⁻¹": 41, "highest_vibration_at_Γ_without_the_longitudinal_shift_in_cm⁻¹": 444}, "notes_on_the_results": {"notes": ["Optical vibrations at Γ in cm⁻¹, each with the element that has the largest share of its kinetic energy: 41 (×2, 99% F), 65 (100% F), 114 (×2, 69% K), 115 (75% K), 116 (×2, 99% K), 129 (100% K), 131 (×2, 59% Cu), 170 (86% F), 173 (×2, 72% F), 196 (100% F), 224 (×2, 71% F), 225 (68% F), 238 (×2, 100% F), 261 (100% F), 265 (86% Cu), 307 (100% F), 411 (86% F), 419 (100% F), 444 (×2, 66% F). In a polar crystal these are the transverse frequencies.", "Each element's frequency in cm⁻¹, if one of its atoms moved in every primitive cell, all in step, with the other atoms held, as a root mean square over sites and directions: K 111, Cu 227 and F 248. The root mean square of all the frequencies at Γ, with the three acoustic ones as zero, is 223 cm⁻¹."]}, "run_times": {"this_calculation": ["VASP, BEEF-vdW forces in one displaced cell for Γ phonons, 32 runs (20 atoms, spin-polarised): from 8.2 min (150 k-points) to 1.7 h (490 k-points) on 16 vCPUs, summing to 15 h."]}}